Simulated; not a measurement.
{"formula": "C3H6ClN3", "space_group": "P2_1/c", "property": "relaxed structure and formation energy", "method": {"name": "r²SCAN+rVV10", "program": "dft", "known_error": "On molecular and organic crystals with hydrogen in our tests, none with a Hubbard U, it put 14 formation energies 0.1 eV per atom below their measured enthalpies, and made volumes 5% too small, on average. Its competing phases and elements may have used any of our builds. Put on one zero, their energies agreed within 0.13 meV per atom in nine of ten, but about one magnetic run in fifty ended in another state."}, "notes": ["The hull is built from a list of measured and predicted phases of these elements, in the same method. Most of those were relaxed by a learned potential and then loosely by DFT, which in a few left the potential's cell as it was.", "The formation energy leaves out zero-point energy, which matters with so much hydrogen, and in our tests those of compounds rich in N–H bonds lay 0.06 to 0.19 eV per atom below their measured enthalpies.", "The cohesive energy is relative to free atoms, and not to free molecules.", "An organic compound can lie far above the hull and still keep, since its bonds change only over high barriers.", "The groups are judged by their atoms' distances, and leave out bonds to metals.", "A label such as C1 counts that element's sites, in the structure's order.", "The formation energy is relative to graphite, H₂ molecules, N₂ molecules and Cl₂ molecules.", "Our list of phases has no other structure of this formula, so none was compared.", "In a crystal of molecules, the gap in r²SCAN+rVV10 was typically 35 to 45% narrower than by G₀W₀ in our tests."], "structure": {"cell": {"a": 9.33, "b": 4.854, "c": 13.991, "beta": 123.04}, "sites": [["C", "4e", 0.0631, 0.1734, 0.4294], ["C", "4e", 0.0828, 0.5394, 0.874], ["C", "4e", 0.3325, 0.0317, 0.5338], ["H", "4e", 0.0086, 0.136, 0.7061], ["H", "4e", 0.046, 0.7033, 0.59], ["H", "4e", 0.2708, 0.1895, 0.1795], ["H", "4e", 0.3037, 0.7748, 0.9171], ["H", "4e", 0.3699, 0.0028, 0.1347], ["H", "4e", 0.4649, 0.4867, 0.102], ["N", "4e", 0.2204, 0.2128, 0.5284], ["N", "4e", 0.2502, 0.6223, 0.9404], ["N", "4e", 0.2532, 0.0858, 0.1098], ["Cl", "4e", 0.3587, 0.0439, 0.8292]], "relaxed_in": "r²SCAN+rVV10", "before_relaxation": {"source": "a measured one from the Crystallography Open Database", "space_group": "P2_1/c", "cell": {"a": 9.356, "b": 4.943, "c": 14.323, "beta": 122.57}, "sites": [["C", "4e", 0.0663, 0.1746, 0.4303], ["C", "4e", 0.0821, 0.5261, 0.8739], ["C", "4e", 0.3268, 0.0181, 0.5306], ["H", "4e", 0.001, 0.104, 0.7], ["H", "4e", 0.024, 0.709, 0.585], ["H", "4e", 0.266, 0.199, 0.168], ["H", "4e", 0.287, 0.744, 0.916], ["H", "4e", 0.347, 0.048, 0.131], ["H", "4e", 0.44, 0.501, 0.091], ["N", "4e", 0.2206, 0.1995, 0.5283], ["N", "4e", 0.2447, 0.6217, 0.9377], ["N", "4e", 0.2547, 0.1083, 0.1106], ["Cl", "4e", 0.3585, 0.0363, 0.8308]]}}, "values": {"formation_energy_eV_per_atom": -0.164, "energy_above_hull_meV_per_atom": 250, "cohesive_energy_eV_per_atom": 4.23, "band_gap_eV": 4.8, "gap_is_direct": false, "least_direct_gap_eV": 4.87, "density_g_per_cm3": 1.5, "volume_Å3_per_atom": 10.21, "magnetic_order": "none", "covalent_groups_of_non_metals_per_formula_unit": {"C3H6N3": 1}, "dimensions_of_bonding": 0, "is_polar": false, "nearest_neighbours_Å": {"H–N": 1.03, "C–H": 1.08, "C–N": 1.33, "H–Cl": 2.04}, "neighbours": {"C1 and C2": "1 H at 1.08 Å, 1 C at 1.36 Å and 1 N at 1.37 to 1.38 Å (C–C–N 106 to 107°)", "C3": "1 H at 1.08 Å and 2 N at 1.33 and 1.34 Å (N–C–N 107°)", "H1, H2 and H6": "1 C at 1.08 Å", "H3 and H4": "1 N at 1.03 to 1.04 Å, facing 1 Cl at 2.04 to 2.20 Å (N–H···Cl 165 to 167°)", "H5": "1 N at 1.03 Å, facing 1 Cl at 2.31 Å (N–H···Cl 161°)", "N1": "2 C at 1.34 and 1.38 Å and 1 N at 1.40 Å", "N2": "1 H at 1.04 Å and 2 C at 1.33 and 1.37 Å (C–N–C 110°)", "N3": "2 H at 1.03 Å (106° apart) and 1 N at 1.40 Å", "Cl": "1 H at 2.04 Å"}, "lowest_mixture_of_other_formulas": [{"formula": "NH4Cl", "space_group": "P-43m", "share_of_atoms": 0.462, "formation_energy_eV_per_atom": -0.706, "structure_is_from": "the Materials Project"}, {"formula": "C3H6N6", "space_group": "P2_1/c", "share_of_atoms": 0.385, "formation_energy_eV_per_atom": -0.23}, {"formula": "C", "share_of_atoms": 0.154}], "energy_above_that_mixture_meV_per_atom": 250}, "measured": ["Measured at an unlisted temperature: a = 9.356 Å, b = 4.943 Å, c = 14.323 Å and β = 122.57° (Laus et al., Crystal Growth & Design, 2005; COD 4504588). The relaxed volume is 4.8% smaller. In the measured cell, the relaxed fractional coordinates put every atom but H within 0.12 Å of its measured place, and every H within 0.30 Å. A measured place of H is often rough, above all where it was found with X-rays, which hardly see H and put it too near the atom that it is bonded to.", "Measured: volume 10.74 Å³/atom (293 K, diffraction)."], "notes_on_the_results": {"notes": ["DFT reaches this structure both by itself and after a learned potential has taken the relaxation's first steps. No distortion of lower symmetry was looked for, except any that an order of spins or orbitals brings, so the crystal may be unstable against one.", "The strongest bonds, judged by their lengths, form separate C₃H₆N₃ groups and single Cl atoms, and the shortest contact between those is H–Cl at 2.04 Å. Between atoms other than H it is N–Cl at 3.06 Å.", "The relaxed crystal is itself among the listed phases, and the Materials Project or the COD lists a sample in its space group.", "No moments survive from a start with parallel spins.", "The band gap is indirect, from Γ to the zone-boundary point k = (0, 0.5, 0). The least direct gap lies at a point near k = (0.28, 0.44, 0.12). Here k is in the reciprocal axes of the conventional cell."]}, "run_times": {"relaxation_and_ground_state": ["The learned potential PET-MAD, first guess at the structure, which DFT may not use (52 atoms): 28 s on 4 vCPUs (AMD EPYC).", "r²SCAN+rVV10 single point, 2 runs (52 atoms, spin-polarised): 9 s (18 k-points) and 13 s (24 k-points) on 16 vCPUs (AMD EPYC).", "r²SCAN+rVV10 relaxation, 4 runs (52 atoms): from 13 s (12 k-points, 9 steps) to 26 s (24 k-points, 15 steps) on 16 vCPUs (AMD EPYC), summing to 72 s.", "r²SCAN+rVV10 single point with band energies, 3 runs (52 atoms, 24 k-points): from 14 s (bands at 15 k-points) to 22 s (bands at 61 k-points) on 16 vCPUs (AMD EPYC), summing to 51 s.", "Together these used 41 vCPU-minutes."]}}